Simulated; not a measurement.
{"formula": "Sr2P2S6·10H2O", "space_group": "P-1", "property": "electric field gradients and quadrupole couplings", "method": {"name": "r²SCAN+rVV10", "program": "dft", "known_error": "In our tests on 74 crystals, 83 quadrupole couplings of various elements lay typically 10% from the measured ones, and within 25% four times in five, though small ones can be far off."}, "notes": ["The gradients are for atoms at rest. Vzz is the tensor's principal value of largest size. A coupling is the size of eQVzz/h, for the isotope's tabulated quadrupole moment Q (Stone, IAEA, INDC(NDS)-0833, 2021). A site's number counts its element's sites in the structure's order.", "Our tests had no ²H. Where water or a CH₃, NH₃ or NH₄ group turns, a measured coupling is an average, and can be far smaller.", "The remaining notes are on the crystal's structure and ground state.", "The gap in r²SCAN+rVV10 is typically 20 to 30% too narrow, by our tests."], "caution": "Some of these results are doubtful; see the notes after them.", "values": {"sites": {"Sr1": {"Vzz_1e21_V_per_m2": 3.05, "asymmetry": 0.49, "isotope": "87Sr", "quadrupole_coupling_size_MHz": 22.5, "highest_NQR_line_MHz": 3.67}, "Sr2": {"Vzz_1e21_V_per_m2": -2.83, "asymmetry": 0.66, "isotope": "87Sr", "quadrupole_coupling_size_MHz": 20.9, "highest_NQR_line_MHz": 3.35}, "H1": {"Vzz_1e21_V_per_m2": 3.66, "asymmetry": 0.11, "isotope": "2H", "quadrupole_coupling_size_MHz": 0.253, "highest_NQR_line_MHz": 0.196}, "H2": {"Vzz_1e21_V_per_m2": 3.57, "asymmetry": 0.11, "isotope": "2H", "quadrupole_coupling_size_MHz": 0.246, "highest_NQR_line_MHz": 0.191}, "H3": {"Vzz_1e21_V_per_m2": 3.65, "asymmetry": 0.12, "isotope": "2H", "quadrupole_coupling_size_MHz": 0.252, "highest_NQR_line_MHz": 0.197}, "H4": {"Vzz_1e21_V_per_m2": 3.34, "asymmetry": 0.14, "isotope": "2H", "quadrupole_coupling_size_MHz": 0.231, "highest_NQR_line_MHz": 0.181}, "H5": {"Vzz_1e21_V_per_m2": 3.16, "asymmetry": 0.14, "isotope": "2H", "quadrupole_coupling_size_MHz": 0.219, "highest_NQR_line_MHz": 0.171}, "H6": {"Vzz_1e21_V_per_m2": 3.71, "asymmetry": 0.11, "isotope": "2H", "quadrupole_coupling_size_MHz": 0.256, "highest_NQR_line_MHz": 0.199}, "H7": {"Vzz_1e21_V_per_m2": 3.43, "asymmetry": 0.11, "isotope": "2H", "quadrupole_coupling_size_MHz": 0.237, "highest_NQR_line_MHz": 0.185}, "H8": {"Vzz_1e21_V_per_m2": 3.74, "asymmetry": 0.13, "isotope": "2H", "quadrupole_coupling_size_MHz": 0.259, "highest_NQR_line_MHz": 0.202}, "H9": {"Vzz_1e21_V_per_m2": 3.45, "asymmetry": 0.12, "isotope": "2H", "quadrupole_coupling_size_MHz": 0.238, "highest_NQR_line_MHz": 0.186}, "H10": {"Vzz_1e21_V_per_m2": 3.75, "asymmetry": 0.12, "isotope": "2H", "quadrupole_coupling_size_MHz": 0.259, "highest_NQR_line_MHz": 0.202}, "H11": {"Vzz_1e21_V_per_m2": 3.5, "asymmetry": 0.11, "isotope": "2H", "quadrupole_coupling_size_MHz": 0.242, "highest_NQR_line_MHz": 0.188}, "H12": {"Vzz_1e21_V_per_m2": 3.75, "asymmetry": 0.1, "isotope": "2H", "quadrupole_coupling_size_MHz": 0.259, "highest_NQR_line_MHz": 0.201}, "H13": {"Vzz_1e21_V_per_m2": 3.48, "asymmetry": 0.15, "isotope": "2H", "quadrupole_coupling_size_MHz": 0.241, "highest_NQR_line_MHz": 0.19}, "H14": {"Vzz_1e21_V_per_m2": 3.77, "asymmetry": 0.12, "isotope": "2H", "quadrupole_coupling_size_MHz": 0.261, "highest_NQR_line_MHz": 0.203}, "H15": {"Vzz_1e21_V_per_m2": 3.46, "asymmetry": 0.12, "isotope": "2H", "quadrupole_coupling_size_MHz": 0.239, "highest_NQR_line_MHz": 0.186}, "H16": {"Vzz_1e21_V_per_m2": 3.5, "asymmetry": 0.12, "isotope": "2H", "quadrupole_coupling_size_MHz": 0.242, "highest_NQR_line_MHz": 0.188}, "H17": {"Vzz_1e21_V_per_m2": 3.62, "asymmetry": 0.13, "isotope": "2H", "quadrupole_coupling_size_MHz": 0.25, "highest_NQR_line_MHz": 0.196}, "H18": {"Vzz_1e21_V_per_m2": 3.49, "asymmetry": 0.12, "isotope": "2H", "quadrupole_coupling_size_MHz": 0.241, "highest_NQR_line_MHz": 0.188}, "H19": {"Vzz_1e21_V_per_m2": 3.35, "asymmetry": 0.13, "isotope": "2H", "quadrupole_coupling_size_MHz": 0.232, "highest_NQR_line_MHz": 0.181}, "H20": {"Vzz_1e21_V_per_m2": 3.57, "asymmetry": 0.14, "isotope": "2H", "quadrupole_coupling_size_MHz": 0.247, "highest_NQR_line_MHz": 0.193}, "P1": {"Vzz_1e21_V_per_m2": 1.05, "asymmetry": 0.6}, "P2": {"Vzz_1e21_V_per_m2": 0.66, "asymmetry": 0.92}, "O1": {"Vzz_1e21_V_per_m2": -13.2, "asymmetry": 0.84, "Vzz_axis": "at 89° to the line to its nearest atom, an H", "isotope": "17O", "quadrupole_coupling_size_MHz": 8.19, "highest_NQR_line_MHz": 2.22}, "O2": {"Vzz_1e21_V_per_m2": -13.4, "asymmetry": 0.84, "Vzz_axis": "at 90° to the line to its nearest atom, an H", "isotope": "17O", "quadrupole_coupling_size_MHz": 8.28, "highest_NQR_line_MHz": 2.25}, "O3": {"Vzz_1e21_V_per_m2": -13.6, "asymmetry": 0.83, "Vzz_axis": "at 89° to the line to its nearest atom, an H", "isotope": "17O", "quadrupole_coupling_size_MHz": 8.4, "highest_NQR_line_MHz": 2.29}, "O4": {"Vzz_1e21_V_per_m2": -12.7, "asymmetry": 0.81, "Vzz_axis": "at 89° to the line to its nearest atom, an H", "isotope": "17O", "quadrupole_coupling_size_MHz": 7.84, "highest_NQR_line_MHz": 2.14}, "O5": {"Vzz_1e21_V_per_m2": -14.4, "asymmetry": 0.79, "Vzz_axis": "at 89° to the line to its nearest atom, an H", "isotope": "17O", "quadrupole_coupling_size_MHz": 8.94, "highest_NQR_line_MHz": 2.45}, "O6": {"Vzz_1e21_V_per_m2": -13.9, "asymmetry": 0.78, "Vzz_axis": "at 89° to the line to its nearest atom, an H", "isotope": "17O", "quadrupole_coupling_size_MHz": 8.62, "highest_NQR_line_MHz": 2.36}, "O7": {"Vzz_1e21_V_per_m2": -13.4, "asymmetry": 0.8, "Vzz_axis": "at 90° to the line to its nearest atom, an H", "isotope": "17O", "quadrupole_coupling_size_MHz": 8.29, "highest_NQR_line_MHz": 2.27}, "O8": {"Vzz_1e21_V_per_m2": -13.4, "asymmetry": 0.85, "Vzz_axis": "at 90° to the line to its nearest atom, an H", "isotope": "17O", "quadrupole_coupling_size_MHz": 8.3, "highest_NQR_line_MHz": 2.25}, "O9": {"Vzz_1e21_V_per_m2": -13.9, "asymmetry": 0.76, "Vzz_axis": "at 90° to the line to its nearest atom, an H", "isotope": "17O", "quadrupole_coupling_size_MHz": 8.63, "highest_NQR_line_MHz": 2.37}, "O10": {"Vzz_1e21_V_per_m2": -13.0, "asymmetry": 0.81, "Vzz_axis": "at 89° to the line to its nearest atom, an H", "isotope": "17O", "quadrupole_coupling_size_MHz": 8.06, "highest_NQR_line_MHz": 2.2}, "S1": {"Vzz_1e21_V_per_m2": 18.0, "asymmetry": 0.05, "isotope": "33S", "quadrupole_coupling_size_MHz": 30.2, "highest_NQR_line_MHz": 15.1}, "S2": {"Vzz_1e21_V_per_m2": 18.9, "asymmetry": 0.03, "isotope": "33S", "quadrupole_coupling_size_MHz": 31.6, "highest_NQR_line_MHz": 15.8}, "S3": {"Vzz_1e21_V_per_m2": 19.2, "asymmetry": 0.12, "isotope": "33S", "quadrupole_coupling_size_MHz": 32.1, "highest_NQR_line_MHz": 16.1}, "S4": {"Vzz_1e21_V_per_m2": 18.5, "asymmetry": 0.11, "isotope": "33S", "quadrupole_coupling_size_MHz": 31.1, "highest_NQR_line_MHz": 15.6}, "S5": {"Vzz_1e21_V_per_m2": 18.8, "asymmetry": 0.2, "isotope": "33S", "quadrupole_coupling_size_MHz": 31.5, "highest_NQR_line_MHz": 15.9}, "S6": {"Vzz_1e21_V_per_m2": 18.6, "asymmetry": 0.14, "isotope": "33S", "quadrupole_coupling_size_MHz": 31.1, "highest_NQR_line_MHz": 15.6}}}, "structure": {"cell": {"a": 8.24, "b": 9.047, "c": 12.604, "alpha": 91.49, "beta": 100.78, "gamma": 92.48}, "sites": [["Sr", "2i", 0.0056, -0.0012, 0.3249], ["Sr", "2i", 0.4734, 0.4865, 0.8187], ["H", "2i", 0.019, 0.7582, 0.4955], ["H", "2i", 0.0542, 0.2771, 0.1913], ["H", "2i", 0.0773, 0.2649, 0.8341], ["H", "2i", 0.1065, 0.3539, 0.7335], ["H", "2i", 0.097, 0.6032, 0.7174], ["H", "2i", 0.1642, 0.3181, 0.3028], ["H", "2i", 0.1714, 0.2174, 0.5344], ["H", "2i", 0.1597, 0.6196, 0.1493], ["H", "2i", 0.1877, 0.5395, 0.6298], ["H", "2i", 0.2149, 0.5888, 0.272], ["H", "2i", 0.2222, 0.5826, 0.9747], ["H", "2i", 0.2666, 0.4198, 0.9972], ["H", "2i", 0.29, 0.9591, 0.5615], ["H", "2i", 0.3391, 0.8588, 0.6577], ["H", "2i", 0.3804, 0.9047, 0.4014], ["H", "2i", 0.3708, 0.0763, 0.4108], ["H", "2i", 0.3709, 0.18, 0.1159], ["H", "2i", 0.3785, 0.1523, 0.8778], ["H", "2i", 0.4363, 0.8345, 0.1308], ["H", "2i", 0.529, 0.764, 0.9697], ["P", "2i", 0.1053, 0.9223, 0.0103], ["P", "2i", 0.4553, 0.6153, 0.4971], ["O", "2i", 0.0557, 0.274, 0.2692], ["O", "2i", 0.0627, 0.1656, 0.5103], ["O", "2i", 0.0923, 0.2535, 0.7592], ["O", "2i", 0.1798, 0.5315, 0.7064], ["O", "2i", 0.2306, 0.559, 0.1998], ["O", "2i", 0.2639, 0.9361, 0.6321], ["O", "2i", 0.3123, 0.9829, 0.4225], ["O", "2i", 0.312, 0.5141, 0.977], ["O", "2i", 0.428, 0.2679, 0.0939], ["O", "2i", 0.4728, 0.2246, 0.8852], ["S", "2i", 0.0027, 0.2868, 0.0008], ["S", "2i", 0.2057, 0.5888, 0.4579], ["S", "2i", 0.2316, 0.9469, 0.8901], ["S", "2i", 0.2392, 0.9728, 0.1597], ["S", "2i", 0.442, 0.2777, 0.6147], ["S", "2i", 0.4565, 0.2948, 0.3524]], "relaxed_in": "r²SCAN+rVV10", "starting_structure": "a measured one from the Crystallography Open Database"}, "ground_state": {"method": "r²SCAN+rVV10", "program": "dft", "energy_above_hull_meV_per_atom": 25, "magnetic_order": "none"}, "notes_on_the_results": {"notes": ["By Löwdin's projections, O5's p orbital along the axis of Vzz holds 1.93 electrons, and the two across it 1.56 each on average; O6's p orbital along the axis of Vzz holds 1.93 electrons, and the two across it 1.56 each on average; O9's p orbital along the axis of Vzz holds 1.93 electrons, and the two across it 1.56 each on average. These counts move charge from anions to cations, so they compare only between sites with like neighbours, and to about 0.03 electron. In our tests such counts followed large changes of a gradient, but not always those of about 10%.", "Where the asymmetry is near 1, Vzz's sign and axis say little."]}, "run_times": {"this_property": ["r²SCAN+rVV10 single point with electric field gradients (80 atoms, 48 k-points): 43 s on 16 vCPUs (AMD EPYC).", "r²SCAN+rVV10 single point (80 atoms, 48 k-points): 71 s on 16 vCPUs (AMD EPYC).", "Together these used 30 vCPU-minutes."]}}